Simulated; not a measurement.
{"formula": "Ba2In2O5", "space_group": "Pmm2", "property": "electric field gradients and quadrupole couplings", "method": {"name": "r²SCAN", "program": "dft", "known_error": "In our tests on 74 crystals, 83 quadrupole couplings of various elements lay typically 10% from the measured ones, and within 25% four times in five, though small ones can be far off."}, "notes": ["The gradients are for atoms at rest. Vzz is the tensor's principal value of largest size. A coupling is the size of eQVzz/h, for the isotope's tabulated quadrupole moment Q (Stone, IAEA, INDC(NDS)-0833, 2021). A site's number counts its element's sites in the structure's order.", "Spin–orbit coupling is left out, which can move the gradients at and beside In. In our tests it moved some heavy elements' by next to nothing, and Bi's in Bi₂Se₃ by over half.", "The remaining notes are on the crystal's structure and ground state.", "The gap of an oxide of Zn, Cd, In or tetravalent Sn in r²SCAN is often half the real one."], "caution": "Some of these results are doubtful; see the notes after them.", "values": {"sites": {"Ba1": {"Vzz_1e21_V_per_m2": 8.61, "asymmetry": 0.21, "isotope": "137Ba", "quadrupole_coupling_size_MHz": 49.1, "highest_NQR_line_MHz": 24.7}, "Ba2": {"Vzz_1e21_V_per_m2": -6.61, "asymmetry": 0.37, "isotope": "137Ba", "quadrupole_coupling_size_MHz": 37.7, "highest_NQR_line_MHz": 19.3}, "In1": {"Vzz_1e21_V_per_m2": 11.0, "asymmetry": 0.35, "Vzz_axis": "along c (towards a neighbouring O)", "isotope": "115In", "quadrupole_coupling_size_MHz": 206, "highest_NQR_line_MHz": 34.0}, "In2": {"Vzz_1e21_V_per_m2": 4.22, "asymmetry": 0.92, "Vzz_axis": "along c (towards a neighbouring O)", "isotope": "115In", "quadrupole_coupling_size_MHz": 78.8, "highest_NQR_line_MHz": 12.2}, "In3": {"Vzz_1e21_V_per_m2": -15.0, "asymmetry": 0.7, "Vzz_axis": "along a (towards a neighbouring O)", "isotope": "115In", "quadrupole_coupling_size_MHz": 279, "highest_NQR_line_MHz": 44.7}, "In4": {"Vzz_1e21_V_per_m2": 36.4, "asymmetry": 0.18, "Vzz_axis": "along a", "isotope": "115In", "quadrupole_coupling_size_MHz": 679, "highest_NQR_line_MHz": 113}, "O1": {"Vzz_1e21_V_per_m2": 8.39, "asymmetry": 0.53, "isotope": "17O", "quadrupole_coupling_size_MHz": 5.2, "highest_NQR_line_MHz": 1.49}, "O2": {"Vzz_1e21_V_per_m2": 10.6, "asymmetry": 0.46, "isotope": "17O", "quadrupole_coupling_size_MHz": 6.54, "highest_NQR_line_MHz": 1.89}, "O3": {"Vzz_1e21_V_per_m2": 7.95, "asymmetry": 0.15, "isotope": "17O", "quadrupole_coupling_size_MHz": 4.92, "highest_NQR_line_MHz": 1.47}, "O4": {"Vzz_1e21_V_per_m2": 7.52, "asymmetry": 0.29, "isotope": "17O", "quadrupole_coupling_size_MHz": 4.66, "highest_NQR_line_MHz": 1.37}, "O5": {"Vzz_1e21_V_per_m2": 8.46, "asymmetry": 0.66, "isotope": "17O", "quadrupole_coupling_size_MHz": 5.24, "highest_NQR_line_MHz": 1.47}, "O6": {"Vzz_1e21_V_per_m2": 8.17, "asymmetry": 0.63, "isotope": "17O", "quadrupole_coupling_size_MHz": 5.06, "highest_NQR_line_MHz": 1.42}, "O7": {"Vzz_1e21_V_per_m2": 7.53, "asymmetry": 0.31, "isotope": "17O", "quadrupole_coupling_size_MHz": 4.66, "highest_NQR_line_MHz": 1.37}, "O8": {"Vzz_1e21_V_per_m2": 8.68, "asymmetry": 0.48, "isotope": "17O", "quadrupole_coupling_size_MHz": 5.37, "highest_NQR_line_MHz": 1.55}}}, "structure": {"cell": {"a": 4.048, "b": 8.571, "c": 8.599}, "sites": [["Ba", "2g", 0, 0.2536, 0], ["Ba", "2g", 0, 0.2554, 0.4667], ["In", "1c", 0.5, 0, 0.2194], ["In", "1c", 0.5, 0, 0.7371], ["In", "1d", 0.5, 0.5, 0.2316], ["In", "1d", 0.5, 0.5, 0.727], ["O", "1a", 0, 0, 0.2854], ["O", "1a", 0, 0, 0.6585], ["O", "1b", 0, 0.5, 0.2115], ["O", "1c", 0.5, 0, 0.9774], ["O", "1d", 0.5, 0.5, 0.4883], ["O", "1d", 0.5, 0.5, 0.9646], ["O", "2h", 0.5, 0.2455, 0.2375], ["O", "2h", 0.5, 0.2547, 0.7204]], "relaxed_in": "r²SCAN", "starting_structure": "a calculated one from the Materials Project"}, "ground_state": {"method": "r²SCAN", "program": "dft", "energy_above_hull_meV_per_atom": 70, "magnetic_order": "none"}, "notes_on_the_results": {"notes": ["By Löwdin's projections, In1's p orbital along the axis of Vzz holds 0.41 electrons, and the two across it 0.44 each on average; In3's p orbital along the axis of Vzz holds 0.43 electrons, and the two across it 0.42 each on average; In4's p orbital along the axis of Vzz holds 0.40 electrons, and the two across it 0.44 each on average. These counts move charge from anions to cations, so they compare only between sites with like neighbours, and to about 0.03 electron. In our tests an imbalance of under 0.2 electron followed the gradient poorly.", "Where the asymmetry is near 1, Vzz's sign and axis say little.", "The remaining notes are on the crystal's structure and ground state.", "The crystal's relaxation began in space group Aem2 with 36 atoms in the primitive cell, and ended within 0.03 Å of the higher symmetry of space group Pmm2.", "Another structure of this formula, one from the Materials Project in space group Ima2, lies 69 meV per atom below the crystal."]}, "run_times": {"this_property": ["r²SCAN single point with electric field gradients (18 atoms, 126 k-points): 97 s on 4 vCPUs (Intel Xeon).", "r²SCAN single point (18 atoms, 126 k-points): 61 s on 4 vCPUs (Intel Xeon).", "Together these used 11 vCPU-minutes."]}}